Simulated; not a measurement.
{"formula": "HfTaSi", "space_group": "I4/mcm", "property": "random alloy", "of": {"alloy": "(Hf1-xTax)2Si", "x": 0.5}, "method": {"name": "r²SCAN on a special quasirandom cell of 60 atoms, at 0 K and without the entropy of mixing", "program": "The DFT code, and icet 4.0 for the arrangement", "known_error": "We have no test on such alloys, and in our tests on eight alloys of two metals, the mixing energy missed the measured or fitted one by 17 meV per atom on average, and by 48 in Cu–Au."}, "notes": ["The formation energy is relative to bcc Ta, hcp Hf and diamond Si."], "caution": "Some of these results are doubtful; see the notes after them.", "values": {"mixing_energy_meV_per_atom": 10.9, "interaction_parameter_eV_per_shared_site": 0.066, "formation_energy_eV_per_atom": -0.689, "net_spin_moment_μB_per_atom": 0.0, "density_g_per_cm3": 12.52, "volume_Å3_per_atom": 17.13, "volume_above_vegards_law_percent": -0.6}, "structure": {"cell": {"a": 6.332, "c": 5.125}, "sites": [[{"Hf": 0.5, "Ta": 0.5}, "8h", 0.1597, 0.6597, 0], ["Si", "4a", 0, 0, 0.25]], "relaxed_in": "r²SCAN", "starting_structure": "one between the relaxed Hf2Si and Ta2Si, both begun in the structure of Hf2Si, which is a calculated one from the Materials Project"}, "ground_state": {"method": "r²SCAN", "program": "dft", "energy_above_hull_meV_per_atom": 56}, "notes_on_the_results": {"notes": ["Among measured and predicted phases the hull is of HfTaSi (Pnma), and lies 45 meV per atom below the end members in this structure, from which the mixing energy is taken.", "The mixing energy takes the end members on the cell's own k-points, and would be 10.8 meV per atom with them on their usual meshes. In our tests on small cells of metals, the k-points left errors of up to 4 meV per atom in the mixing energy.", "Neither end member was found to have moments, and the cell was started with parallel spins on Ta. Another cell, which was started without spin, gave a mixing energy of 10.9 meV per atom, at x = 0.5. No other start was tried, so a lower state may exist.", "The cell ended with next to no moment.", "The structure is the supercell's average, in Hf2Si's symmetry, and the atoms lie up to 0.07 Å from its sites. A learned potential took the relaxation's first steps, and DFT finished it.", "The crystal lies 56 meV per atom above another structure of this formula, one from OQMD in space group Pnma. That structure has a formation energy of −0.745 eV per atom and 17.5 Å³ per atom, and is listed with 12 atoms in its primitive cell. On its own mesh of k-points, that structure's gap is zero in r²SCAN."]}, "run_times": {"this_property": ["r²SCAN single point, 5 runs (6 atoms): from 5 s (7×7×7 k-mesh, light settings) to 9 s (7×7×7 k-mesh, spin-polarised, light settings) on 4 vCPUs (AMD EPYC), summing to 37 s.", "r²SCAN relaxation (6 atoms, 7×7×7 k-mesh, 5 steps): 10 s on 4 vCPUs (AMD EPYC).", "r²SCAN single point with band energies (6 atoms, 8×8×8 k-mesh, bands at 216 k-points): 19 s on 4 vCPUs (AMD EPYC).", "r²SCAN single point with density of states (6 atoms, 6×6×6 k-mesh, 12×12×12 k-mesh for the density of states): 12 s on 4 vCPUs (AMD EPYC).", "r²SCAN+SOC single point with density of states (6 atoms, 6×6×6 k-mesh, 12×12×12 k-mesh for the density of states): 15 s on 16 vCPUs (AMD EPYC).", "The learned potential PET-MAD, first guess at the structure, which DFT may not use (6 atoms): 13 s on 4 vCPUs (Intel Xeon).", "r²SCAN single point, 6 runs (6 atoms): from 5 s (7×7×7 k-mesh, light settings) to 36 s (1,000 k-points) on 4 vCPUs (AMD EPYC), summing to 73 s.", "r²SCAN single point, 3 runs: from 17 s (6 atoms, 1,000 k-points) to 4.5 min (60 atoms, 100 k-points) on 16 vCPUs (AMD EPYC), summing to 8.8 min.", "r²SCAN relaxation (6 atoms, 360 k-points, 5 steps): 11 s on 4 vCPUs (AMD EPYC).", "r²SCAN relaxation, 3 runs (60 atoms, 48 k-points, 5 steps): from 2.7 min to 9.2 min (spin-polarised) on 16 vCPUs (AMD EPYC), summing to 19 min.", "r²SCAN single point with band energies (6 atoms, 8×8×8 k-mesh, bands at 216 k-points): 16 s on 4 vCPUs (AMD EPYC).", "The learned potential PET-OMat, relaxations of the shaken end members, with the choice of their supercell (60 atoms): 17 s on 4 vCPUs (AMD EPYC).", "icet and the learned potential PET-OMat, search for a special quasirandom structure, and its relaxation to start DFT from (60 atoms): 18 s on 4 vCPUs (Intel Xeon).", "Together these used 7.8 vCPU-hours.", "Of these, the runs added for a random alloy's supercell (methods run: r²SCAN, a learned potential) used 7.7 vCPU-hours.", "A calculation may also rest on runs that weren't added for it.", "Its runs, timed or not, include those on its pure end members."]}}